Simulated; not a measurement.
{"formula": "Pd4PtCu7", "space_group": "P-3m1", "property": "optical response and colour of a metal", "method": {"name": "r²SCAN", "program": "dft", "known_error": "In our tests on 21 metals, its reflectance near 633 nm missed the measured one by 4 percentage points in the median, but by 19 to 28 in copper, TiN and AuAl₂, and in an earlier test by 38 in VN."}, "notes": ["The spectrum is that of independent particles, without local fields or spin–orbit coupling. The free electrons' damping isn't calculated, but taken as 0.1 eV. The transitions between bands are smeared by 0.1 eV, and their lifetimes, which would smooth peaks and dips, are left out.", "A reflectance is a flat surface's at normal incidence, and the colour is that of its mirror reflection in daylight. They and ε are means over polarisations. The film is free-standing and has that mean ε, and the sunlight is AM1.5G. The sphere is far smaller than the wavelength, and a value for a range is a mean over photon energy.", "r²SCAN puts the filled d bands of Cu too high, so any transitions from them begin too low, in a true metal by some tenths of an eV.", "The lowest plasmon is taken as the first energy at which ε₁ rises through zero with an ε₂ under 2, or under 5 if that zero is sharp."], "values": {"unscreened_plasma_energy_of_free_electrons_eV": 6.49, "least_unscreened_plasma_energy_over_polarisations_eV": 5.37, "polarisation_of_plasmon_and_onset": "across c", "lowest_plasmon_eV": null, "interband_onset_eV": null, "reflectance_percent": {"450 nm": 58, "550 nm": 65, "633 nm": 70, "650 nm": 70}, "permittivity_at_633_nm": {"ε1": -13, "ε2": 16}, "interband_ε2": {"0.5 eV": 66, "0.75 eV": 44, "1 eV": 36, "1.25 eV": 30, "1.5 eV": 23, "2 eV": 15, "3 eV": 9.3, "5 eV": 5.4}, "plasmonic_quality_−ε1/ε2_at_633_nm": 0.82, "colour_CIELAB": {"L*": 85, "a*": 1, "b*": 6, "C*": 6}, "sunlight_absorbed_by_an_opaque_piece_percent": 28, "daylight_through_a_10_nm_film_percent": 28, "width_of_hyperbolic_range_eV": 0.0, "absorption_of_a_small_sphere_in_water_um2_per_um3": {"400 to 700 nm": 20, "700 to 1350 nm": 3.6}, "mean_interband_ε2_from_800_to_2500_nm": 37}, "structure": {"cell": {"a": 2.689, "c": 25.167}, "sites": [["Pd", "2d", "1/3", "2/3", 0.1696], ["Pd", "2d", "1/3", "2/3", 0.4157], ["Pt", "1a", 0, 0, 0], ["Cu", "1b", 0, 0, 0.5], ["Cu", "2c", 0, 0, 0.254], ["Cu", "2d", "1/3", "2/3", 0.6687], ["Cu", "2d", "1/3", "2/3", 0.9146]], "relaxed_in": "r²SCAN", "starting_structure": "a calculated one from the Alexandria database"}, "ground_state": {"method": "r²SCAN", "program": "dft", "energy_above_hull_meV_per_atom": 56, "magnetic_order": "none"}, "notes_on_the_results": {"notes": ["The free electrons' plasma energy is 6.49 eV (7.0 across c and 5.4 along c). The plasmon is given for light polarised across c, where the crystal conducts best. That polarisation's ε₁ first rises through zero at 8.21 eV, but with an ε₂ of 2.8 that is too damped to count as a plasmon. With such a loss a zero counts only if its width is under a fifth of its energy, and this one's width is more than that energy. That polarisation has no plasmon up to 24 eV.", "For light polarised across c, the ε₂ of the transitions between bands is already over 1 at 0.3 eV, the lowest energy that is looked at, so no onset is given.", "At 633 nm, depending on the polarisation, it reflects 69% across c and 72% along c, a contrast of 3 points.", "The absorption of a small sphere of it in water has no strong, clear peak between 0.5 and 5 eV, but rises to 84 μm² per μm³ by 5 eV. The sphere's plasmon needs ε₁ near −3.5 and a small ε₂.", "From 7.63 eV to 8 eV, the highest that is looked at, ε₁ is negative for one polarisation and positive for another. But to count as hyperbolic it has to be larger in size than ε₂ in both, and no such range is 0.05 eV wide. Within that stretch it comes nearest at 7.87 eV, where ε is −0.15 + 2.9i across c and 0.14 + 2.5i along c."]}, "run_times": {"this_property": ["r²SCAN single point with independent-particle optics (12 atoms, 512 k-points, 194 bands, k·p interpolation between the k-points): 9.8 min on 4 vCPUs (Intel Xeon)."]}}